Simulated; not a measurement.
{"formula": "SeO2", "space_group": "Pmc2_1", "property": "a calculation that gave no result", "of": {"calculation": "a switching path"}, "method": {"name": "a switching path, for the crystal as relaxed in r²SCAN+rVV10", "program": "The DFT code for the ground state"}, "notes": ["The remaining notes are on the crystal's structure and ground state.", "The gap in r²SCAN+rVV10 is typically 20 to 30% too narrow, by our tests."], "structure": {"cell": {"a": 5.082, "b": 4.487, "c": 7.329}, "sites": [["Se", "2a", 0, 0.1265, 0], ["Se", "2b", 0.5, 0.2542, 0.3788], ["O", "2a", 0, 0.2679, 0.205], ["O", "2b", 0.5, 0.3906, 0.9222], ["O", "4c", 0.2506, 0.1493, 0.5427]], "relaxed_in": "r²SCAN+rVV10", "starting_structure": "a calculated one from the Materials Project"}, "ground_state": {"method": "r²SCAN+rVV10", "program": "dft", "energy_above_hull_meV_per_atom": 0, "magnetic_order": "none"}, "notes_on_the_results": {"notes": ["The polarisation would be the change from a reference, a non-polar structure halfway to the reversed crystal, and each near one that DFT was given couldn't be relaxed, or changed too far as it relaxed. The search went on to far references, which take a large shear, or a shift of over 1.2 Å for some atom or 0.56 Å as a root mean square. A far one, in space group P2/m, lies 210 meV per atom above the crystal. It gives no polarisation, since on the way to it the gap closes, or falls under 0.15 eV, in r²SCAN+rVV10 (whose gaps are usually too narrow). Of six far references that were found, DFT was given only the two that a learned potential, PET-OMat, chose after relaxing each itself. No value here is the potential's."]}, "run_times": {"this_calculation": ["r²SCAN+rVV10 relaxation, 3 runs (12 atoms): from 9 s (54 k-points, 2 steps) to 39 s (72 k-points, 21 steps) on 4 vCPUs (AMD EPYC), summing to 77 s.", "r²SCAN+rVV10 relaxation, 5 runs (12 atoms): from 7 s (200 k-points, 2 steps) to 14 s (60 k-points, 15 steps) on 16 vCPUs (AMD EPYC), summing to 51 s.", "The learned potential PET-OMat, screening of polarisation-switching paths (12 atoms, 6 paths): 3.3 min on 4 vCPUs (AMD EPYC).", "r²SCAN+rVV10 single point (12 atoms, 560 k-points): 9 s on 16 vCPUs (AMD EPYC).", "r²SCAN+rVV10 single point with band energies (12 atoms, 60 k-points, bands at 135 k-points): 8 s on 16 vCPUs (AMD EPYC).", "r²SCAN+rVV10 single point with band energies, 4 runs (12 atoms, 60 k-points): from 7 s (bands at 10 k-points) to 13 s (bands at 30 k-points) on 4 vCPUs (AMD EPYC), summing to 40 s.", "r²SCAN+rVV10 single point with Berry-phase polarisation, 6 runs (12 atoms, 280 k-points): 18 to 27 s each on 16 vCPUs (AMD EPYC), summing to 2.4 min.", "r²SCAN+rVV10 single point with Berry-phase polarisation, stopped by an error, 2 runs (12 atoms, 280 k-points): 22 s each on 16 vCPUs (AMD EPYC).", "Together these used 89 vCPU-minutes."]}}